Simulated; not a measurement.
{"subject": "A step of wet etching: the Si–N bond of SiCl(OH)₂–NHSiH₃, attacked in water by water, with 3 further water molecules", "context": "The cluster is a free molecule that stands for one site of nitride with leftover Cl, with no lattice to hold it. The etchant is met in rinses and every aqueous bath. Clusters and etchants are crossed systematically, so this needn't be a workable etch, and one step's rate isn't a film's etch rate.", "cluster_smiles": "O[Si:1](O)(Cl)[NH:2][SiH3]", "etchant_smiles": "[OH2:3]", "numbered_atoms": "1 is the centre, 2 leaves it, and 3 or an atom like it attacks. Protons on N, O, S and halogens are free to move, so the names are of the starting forms.", "total_charge": 0, "method": {"search": "A learned potential (OrbMol-v2), with a correction for the solvent that we fitted to DFT, searched at random for the complexes, intermediates and saddles, with protons passing directly or by way of the other molecules. It kept only paths on which the named etchant breaks the named bond, though a water may bind the centre too, and which leave the cluster's other bonds whole. So an attack by another of the molecules, on another bond or on a capping group may be faster. Most of that search ran on a quicker network that we taught to copy the potential, which then refined the lowest. All structures are closed shells, so no path by way of radicals, or of the solid's own electrons and holes, was searched.", "structures_and_vibrations": "B3LYP-D4 in PySCF, in a C-PCM continuum of water with SMD's radii (but at least 2 Å for metals), then converged the lowest candidates, followed each saddle downhill to both its ends by relaxations in short steps, and gave the vibrations, by differences of its forces. Its basis is def2-SVP on H to F, and def2-TZVP on heavier atoms without the main groups' f functions, with diffuse functions on N, chalcogens and halogens. Every structure, vibration and energy here is from DFT or beyond. ", "energies": "Final energies are single points by PySCF, in the def2-TZVPD basis with density fitting, in SMD's continuum of water at 25 °C, with SMD18's radii for Br and I and at least 2 Å for each metal. Elements past Kr have def2's scalar-relativistic core potentials, and there is no other relativity, no spin–orbit coupling and no counterpoise correction. The second continuum is C-PCM, with 1.2 times the van der Waals radii (1.32 Å for H, and at least 2.4 Å for metals) and no surface tensions. The values in a vacuum are on the same structures. There most ions with two or more negative charges don't bind their last electrons, which only the basis holds in. CCSD(T) is a composite estimate of its basis limit in a vacuum, with ωB97M-V's solvation energy added: Hartree–Fock in quadruple zeta, MP2's correlation extrapolated from triple and quadruple zeta (both by PySCF), and Psi4's DLPNO-CCSD(T) less its local MP2 in triple zeta, with its normal cut-offs, but for a tight one on pairs and looser ones on triples. The bases are jun-cc-pV(n+d)Z for H, B to F and Al to Cl, cc-pwCVnZ for the d block, and aug-cc-pwCVnZ less its highest diffuse shell for the heavier p block, with core potentials from Cu on. The d block's outer cores and the heavier p block's d shells are correlated, and other cores are frozen. On 14 small reactions of ours, the local approximation was 0.014 eV (0.6% of their mean size) from canonical CCSD(T) on average, and at most 0.04 eV (3%), and bound every complex a little too weakly.", "charges_and_bond_orders": "Charges, Wiberg's bond orders (both in intrinsic atomic orbitals) and frontier levels are ωB97M-V's in SMD. Atoms are numbered by their lines in that point's own structure, and angles are in degrees.", "free_energies": "A free energy adds to each method's energy the zero-point and thermal terms of a rigid rotor and harmonic oscillator, with Grimme's free-rotor entropy for soft modes, at 1 mol/L. Each state is the lowest arrangement that was found for it, with no symmetry number or entropy of conformers, so values are for one bond. Changes of conformer and of hydrogen bonds, the moves of protons away from an intermediate's centre or within the reactants' and products' complexes, and a metal's uptake of water are all taken to be fast.", "barriers_and_rates": "The barrier is the largest rise in free energy along the path, from the separate reactants, their complex, or any intermediate that is reached before that rise's top. B3LYP-D4, with estimated thermal terms, judges which minima off the path are so reached. But where such a minimum seemed deep enough to raise the barrier, and its way in lay within about 30 kJ/mol of that top, ωB97M-V at 25 °C settles it for all methods. Every method's barrier is along the path that is lowest by ωB97M-V, which needn't be its own lowest. Rates are Eyring's, with no tunnelling or recrossing. The continuum is that of pure water at 25 °C at every temperature, which is a rough stand-in for a hot or concentrated bath, and its own entropy is counted in the energy. Bringing molecules together costs a gas's entropy here, so a barrier from the separate reactants probably grows too fast with temperature, by roughly 15 kJ/mol in 100 K, and these rates give no reliable activation energy."}, "known_errors": "These calculations missed their check against measurements, in every method. On 31 measured rates of molecules in water, ωB97M-V's barriers are 13 kJ/mol (17%) off on average, which is over a hundredfold in rate. It orders 49 of 53 clearly different pairs of molecules' rates rightly, but its differences are about as far off as the measured ones are large. Against 19 etch rates of Si, Ge and their compounds, each taken as one site's barrier, it's 27 kJ/mol (30%) off, and orders only 16 of 21 clear pairs rightly, so it doesn't predict selectivities. Its 22 activation energies are 30 kJ/mol (51%) too low on average. No molecule tested an oxidation, fluoride's attack on Si, or any bond of Si or Ge but Si–O, and nothing tested HfO₂, ZrO₂, a low-k film or any III–V compound but AlN. For Si–N bonds, ωB97M-V's barriers are 38 kJ/mol (40%) too low on average against six etch rates of silicon nitride, and they wrongly make it faster than silica in dilute HF. In our own tests, three new searches in place of the one, with an earlier and less thorough way of following them up, moved 102 barriers by 4 kJ/mol (6%) on average, 13 of them by over 10, and by at most 26. Converging and vibrating the structures again in a triple-zeta basis on every atom moved 21 smaller cases' barriers by 1.2 kJ/mol (1.4%) on average, and by at most 4. The forces leave out the grid's response. Adding it, on a finer grid, moved 34 structures' free energies by 0.3 kJ/mol on average (0.4% of a typical barrier), and by at most 3.", "separate_reactants": {"about": "The zero of every level is the cluster alone at 1 mol/L, and the etchant together with its waters at 13.8 mol/L, which is pure water's 55.3 shared among such clusters, each in the continuum.", "cluster": {"centre": "Si2", "centre's_charge": 1.75, "centre's_neighbours": [{"atoms": "Si2–N5", "group": "NH(Si), which leaves", "length_ang": 1.688, "bond_order": 0.81, "charge": -1.21, "hydrogen_bonds_accepted": 0}, {"atoms": "Si2–O1", "group": "OH", "length_ang": 1.632, "bond_order": 0.75, "charge": -0.9, "hydrogen_bonds_accepted": 0, "angle_from_the_leaving_atom": 106}, {"atoms": "Si2–O3", "group": "OH", "length_ang": 1.631, "bond_order": 0.77, "charge": -0.9, "hydrogen_bonds_accepted": 0, "angle_from_the_leaving_atom": 108}, {"atoms": "Si2–Cl4", "group": "Cl", "length_ang": 2.092, "bond_order": 0.81, "charge": -0.4, "hydrogen_bonds_accepted": 0, "angle_from_the_leaving_atom": 114}], "highest_filled_eV": -10.104, "lowest_empty_eV": 0.615}, "etchant_with_its_waters": {"molecules": "4 H₂O", "highest_filled_eV": -11.552}}, "mechanism": "associative: the centre takes a new group, and the bond breaks afterwards", "lowest_path_found": [{"point": "the reactants' complex", "molecules": "Si₂H₆NO₂Cl + 4 H₂O", "free_energy_at_25_C_kJ_per_mol": {"ωB97M-V": 9.1, "PBE0-D3(BJ)": 4.4, "r²SCAN-D4": 2.7, "LC-ωPBE-D3(BJ)": 10.1, "CCSD(T)": 11.1, "ωB97M-V in C-PCM": 7.9}, "energy_without_thermal_terms_by_ωB97M-V_kJ_per_mol": -40.7, "centre": "Si2", "centre's_charge": 1.73, "centre's_neighbours": [{"atoms": "Si2–N5", "group": "NH(Si), which leaves", "length_ang": 1.694, "bond_order": 0.81, "charge": -1.2, "hydrogen_bonds_accepted": 0}, {"atoms": "Si2–O1", "group": "OH", "length_ang": 1.621, "bond_order": 0.79, "charge": -0.93, "hydrogen_bonds_accepted": 0, "angle_from_the_leaving_atom": 106}, {"atoms": "Si2–O3", "group": "OH", "length_ang": 1.63, "bond_order": 0.77, "charge": -0.91, "hydrogen_bonds_accepted": 1, "angle_from_the_leaving_atom": 110}, {"atoms": "Si2–Cl4", "group": "Cl", "length_ang": 2.103, "bond_order": 0.79, "charge": -0.41, "hydrogen_bonds_accepted": 0, "angle_from_the_leaving_atom": 112}]}, {"point": "saddle 1", "what": "Between the two ends of its descents, Si2–O8 forms.", "unstable_mode_per_cm": "141i", "that_mode_mostly_changes": ["Si2–O8"], "free_energy_at_25_C_kJ_per_mol": {"ωB97M-V": 40.0, "PBE0-D3(BJ)": 44.8, "r²SCAN-D4": 40.6, "LC-ωPBE-D3(BJ)": 46.5, "CCSD(T)": 46.2, "ωB97M-V in C-PCM": 38.6}, "energy_without_thermal_terms_by_ωB97M-V_kJ_per_mol": -17.5, "centre": "Si2", "centre's_charge": 1.72, "centre's_neighbours": [{"atoms": "Si2–N5", "group": "NH(Si), which leaves", "length_ang": 1.704, "bond_order": 0.81, "charge": -1.19, "hydrogen_bonds_accepted": 0}, {"atoms": "Si2–O1", "group": "OH", "length_ang": 1.628, "bond_order": 0.77, "charge": -0.93, "hydrogen_bonds_accepted": 0, "angle_from_the_leaving_atom": 118}, {"atoms": "Si2–O3", "group": "OH", "length_ang": 1.663, "bond_order": 0.7, "charge": -0.88, "hydrogen_bonds_accepted": 1, "angle_from_the_leaving_atom": 120}, {"atoms": "Si2–Cl4", "group": "Cl", "length_ang": 2.174, "bond_order": 0.71, "charge": -0.47, "hydrogen_bonds_accepted": 0, "angle_from_the_leaving_atom": 98}, {"atoms": "Si2–O8", "group": "OH₂", "length_ang": 2.338, "bond_order": 0.17, "charge": -0.72, "hydrogen_bonds_accepted": 0, "angle_from_the_leaving_atom": 80}]}, {"point": "intermediate 1", "what": "an adduct", "molecules": "Si₂H₈NO₃Cl + 3 H₂O", "free_energy_at_25_C_kJ_per_mol": {"ωB97M-V": 24.1, "PBE0-D3(BJ)": 26.2, "r²SCAN-D4": 19.5, "LC-ωPBE-D3(BJ)": 29.5, "CCSD(T)": 29.9, "ωB97M-V in C-PCM": 23.9}, "energy_without_thermal_terms_by_ωB97M-V_kJ_per_mol": -37.4, "centre": "Si2", "centre's_charge": 1.75, "centre's_neighbours": [{"atoms": "Si2–N5", "group": "NH(Si), which leaves", "length_ang": 1.713, "bond_order": 0.79, "charge": -1.19, "hydrogen_bonds_accepted": 0}, {"atoms": "Si2–O1", "group": "OH", "length_ang": 1.657, "bond_order": 0.73, "charge": -0.91, "hydrogen_bonds_accepted": 0, "angle_from_the_leaving_atom": 122}, {"atoms": "Si2–O3", "group": "OH", "length_ang": 1.67, "bond_order": 0.7, "charge": -0.88, "hydrogen_bonds_accepted": 1, "angle_from_the_leaving_atom": 121}, {"atoms": "Si2–Cl4", "group": "Cl", "length_ang": 2.408, "bond_order": 0.49, "charge": -0.61, "hydrogen_bonds_accepted": 0, "angle_from_the_leaving_atom": 90}, {"atoms": "Si2–O10", "group": "OH₂", "length_ang": 1.825, "bond_order": 0.44, "charge": -0.71, "hydrogen_bonds_accepted": 0, "angle_from_the_leaving_atom": 92}]}, {"point": "saddle 2", "what": "Between the two ends of its descents, H24 moves from O10 to O9.", "unstable_mode_per_cm": "366i", "that_mode_mostly_changes": ["O10–H24", "O9–H24"], "free_energy_at_25_C_kJ_per_mol": {"ωB97M-V": 48.8, "PBE0-D3(BJ)": 45.6, "r²SCAN-D4": 39.7, "LC-ωPBE-D3(BJ)": 48.1, "CCSD(T)": 58.7, "ωB97M-V in C-PCM": 54.7}, "energy_without_thermal_terms_by_ωB97M-V_kJ_per_mol": -4.2, "note": "By ωB97M-V, with the thermal terms, it lies under a neighbouring minimum, and so is no barrier from that side.", "centre": "Si2", "centre's_charge": 1.74, "centre's_neighbours": [{"atoms": "Si2–N5", "group": "NH(Si), which leaves", "length_ang": 1.722, "bond_order": 0.78, "charge": -1.19, "hydrogen_bonds_accepted": 0}, {"atoms": "Si2–O1", "group": "OH", "length_ang": 1.667, "bond_order": 0.72, "charge": -0.91, "hydrogen_bonds_accepted": 0, "angle_from_the_leaving_atom": 122}, {"atoms": "Si2–O3", "group": "OH", "length_ang": 1.68, "bond_order": 0.67, "charge": -0.88, "hydrogen_bonds_accepted": 1, "angle_from_the_leaving_atom": 120}, {"atoms": "Si2–Cl4", "group": "Cl", "length_ang": 2.359, "bond_order": 0.52, "charge": -0.6, "hydrogen_bonds_accepted": 0, "angle_from_the_leaving_atom": 89}, {"atoms": "Si2–O10", "group": "OH", "length_ang": 1.821, "bond_order": 0.47, "charge": -0.8, "hydrogen_bonds_accepted": 1, "angle_from_the_leaving_atom": 92}], "other_changing_bonds": [{"atoms": "O9–H24", "length_ang": 1.155, "bond_order": 0.47}, {"atoms": "O10–H24", "length_ang": 1.261, "bond_order": 0.37}]}, {"point": "intermediate 2", "what": "an adduct", "molecules": "Si₂H₇NO₃Cl⁻ + H₃O⁺ + 2 H₂O", "free_energy_at_25_C_kJ_per_mol": {"ωB97M-V": 56.8, "PBE0-D3(BJ)": 53.7, "r²SCAN-D4": 47.2, "LC-ωPBE-D3(BJ)": 59.3, "CCSD(T)": 66.6, "ωB97M-V in C-PCM": 60.5}, "energy_without_thermal_terms_by_ωB97M-V_kJ_per_mol": -10.2, "centre": "Si2", "centre's_charge": 1.76, "centre's_neighbours": [{"atoms": "Si2–N5", "group": "NH(Si), which leaves", "length_ang": 1.759, "bond_order": 0.7, "charge": -1.15, "hydrogen_bonds_accepted": 1}, {"atoms": "Si2–O1", "group": "OH", "length_ang": 1.662, "bond_order": 0.74, "charge": -0.9, "hydrogen_bonds_accepted": 0, "angle_from_the_leaving_atom": 121}, {"atoms": "Si2–O3", "group": "OH", "length_ang": 1.679, "bond_order": 0.69, "charge": -0.87, "hydrogen_bonds_accepted": 1, "angle_from_the_leaving_atom": 119}, {"atoms": "Si2–Cl4", "group": "Cl", "length_ang": 2.49, "bond_order": 0.42, "charge": -0.67, "hydrogen_bonds_accepted": 0, "angle_from_the_leaving_atom": 85}, {"atoms": "Si2–O10", "group": "OH", "length_ang": 1.735, "bond_order": 0.59, "charge": -0.89, "hydrogen_bonds_accepted": 1, "angle_from_the_leaving_atom": 91}]}, {"point": "saddle 3", "what": "Between the two ends of its descents, H20 moves from O8 to N5.", "unstable_mode_per_cm": "857i", "that_mode_mostly_changes": ["N5–H20", "O8–H20"], "free_energy_at_25_C_kJ_per_mol": {"ωB97M-V": 54.9, "PBE0-D3(BJ)": 49.2, "r²SCAN-D4": 42.2, "LC-ωPBE-D3(BJ)": 54.6, "CCSD(T)": 63.2, "ωB97M-V in C-PCM": 55.9}, "energy_without_thermal_terms_by_ωB97M-V_kJ_per_mol": -4.6, "note": "By ωB97M-V, with the thermal terms, it lies under a neighbouring minimum, and so is no barrier from that side.", "centre": "Si2", "centre's_charge": 1.75, "centre's_neighbours": [{"atoms": "Si2–N5", "group": "NH(Si), which leaves", "length_ang": 1.795, "bond_order": 0.63, "charge": -1.08, "hydrogen_bonds_accepted": 1}, {"atoms": "Si2–O1", "group": "OH", "length_ang": 1.66, "bond_order": 0.74, "charge": -0.9, "hydrogen_bonds_accepted": 0, "angle_from_the_leaving_atom": 120}, {"atoms": "Si2–O3", "group": "OH", "length_ang": 1.676, "bond_order": 0.7, "charge": -0.87, "hydrogen_bonds_accepted": 1, "angle_from_the_leaving_atom": 118}, {"atoms": "Si2–Cl4", "group": "Cl", "length_ang": 2.414, "bond_order": 0.47, "charge": -0.63, "hydrogen_bonds_accepted": 0, "angle_from_the_leaving_atom": 86}, {"atoms": "Si2–O10", "group": "OH", "length_ang": 1.737, "bond_order": 0.58, "charge": -0.89, "hydrogen_bonds_accepted": 1, "angle_from_the_leaving_atom": 89}], "other_changing_bonds": [{"atoms": "N5–H20", "length_ang": 1.355, "bond_order": 0.37}, {"atoms": "O8–H20", "length_ang": 1.18, "bond_order": 0.46}]}, {"point": "intermediate 3", "what": "an adduct", "molecules": "Si₂H₈NO₃Cl + 3 H₂O", "free_energy_at_25_C_kJ_per_mol": {"ωB97M-V": -8.8, "PBE0-D3(BJ)": -7.8, "r²SCAN-D4": -11.3, "LC-ωPBE-D3(BJ)": -6.6, "CCSD(T)": -4.4, "ωB97M-V in C-PCM": -9.2}, "energy_without_thermal_terms_by_ωB97M-V_kJ_per_mol": -70.6, "centre": "Si2", "centre's_charge": 1.77, "centre's_neighbours": [{"atoms": "Si2–N5", "group": "NH₂(Si), which leaves", "length_ang": 1.896, "bond_order": 0.48, "charge": -0.95, "hydrogen_bonds_accepted": 0}, {"atoms": "Si2–O1", "group": "OH", "length_ang": 1.657, "bond_order": 0.71, "charge": -0.88, "hydrogen_bonds_accepted": 1, "angle_from_the_leaving_atom": 92}, {"atoms": "Si2–O3", "group": "OH", "length_ang": 1.66, "bond_order": 0.71, "charge": -0.88, "hydrogen_bonds_accepted": 1, "angle_from_the_leaving_atom": 91}, {"atoms": "Si2–Cl4", "group": "Cl", "length_ang": 2.412, "bond_order": 0.49, "charge": -0.6, "hydrogen_bonds_accepted": 0, "angle_from_the_leaving_atom": 179}, {"atoms": "Si2–O7", "group": "OH", "length_ang": 1.651, "bond_order": 0.74, "charge": -0.9, "hydrogen_bonds_accepted": 0, "angle_from_the_leaving_atom": 90}]}, {"point": "saddle 4", "what": "Between the two ends of its descents, Si2–N5 breaks.", "unstable_mode_per_cm": "138i", "that_mode_mostly_changes": ["Si2–N5"], "free_energy_at_25_C_kJ_per_mol": {"ωB97M-V": 7.7, "PBE0-D3(BJ)": 12.6, "r²SCAN-D4": 5.3, "LC-ωPBE-D3(BJ)": 13.1, "CCSD(T)": 14.4, "ωB97M-V in C-PCM": 8.3}, "energy_without_thermal_terms_by_ωB97M-V_kJ_per_mol": -41.7, "centre": "Si2", "centre's_charge": 1.76, "centre's_neighbours": [{"atoms": "Si2–N5", "group": "NH₂(Si), which leaves", "length_ang": 2.518, "bond_order": 0.17, "charge": -0.98, "hydrogen_bonds_accepted": 0}, {"atoms": "Si2–O1", "group": "OH", "length_ang": 1.646, "bond_order": 0.74, "charge": -0.91, "hydrogen_bonds_accepted": 0, "angle_from_the_leaving_atom": 78}, {"atoms": "Si2–O3", "group": "OH", "length_ang": 1.623, "bond_order": 0.79, "charge": -0.93, "hydrogen_bonds_accepted": 0, "angle_from_the_leaving_atom": 83}, {"atoms": "Si2–Cl4", "group": "Cl", "length_ang": 2.168, "bond_order": 0.72, "charge": -0.47, "hydrogen_bonds_accepted": 0, "angle_from_the_leaving_atom": 176}, {"atoms": "Si2–O7", "group": "OH", "length_ang": 1.636, "bond_order": 0.74, "charge": -0.89, "hydrogen_bonds_accepted": 1, "angle_from_the_leaving_atom": 80}]}, {"point": "the products' complex", "molecules": "SiH₃O₃Cl + SiH₅N + 3 H₂O", "free_energy_at_25_C_kJ_per_mol": {"ωB97M-V": -18.2, "PBE0-D3(BJ)": -24.1, "r²SCAN-D4": -28.1, "LC-ωPBE-D3(BJ)": -17.3, "CCSD(T)": -17.5, "ωB97M-V in C-PCM": -19.3}, "energy_without_thermal_terms_by_ωB97M-V_kJ_per_mol": -65.5, "centre": "Si2", "centre's_charge": 1.78, "centre's_neighbours": [{"atoms": "Si2–N5", "group": "NH₂(Si), which leaves", "length_ang": 3.68, "bond_order": 0, "charge": -1.0, "hydrogen_bonds_accepted": 1}, {"atoms": "Si2–O1", "group": "OH", "length_ang": 1.614, "bond_order": 0.8, "charge": -0.94, "hydrogen_bonds_accepted": 0}, {"atoms": "Si2–O3", "group": "OH", "length_ang": 1.614, "bond_order": 0.8, "charge": -0.93, "hydrogen_bonds_accepted": 0}, {"atoms": "Si2–Cl4", "group": "Cl", "length_ang": 2.097, "bond_order": 0.79, "charge": -0.42, "hydrogen_bonds_accepted": 0}, {"atoms": "Si2–O7", "group": "OH", "length_ang": 1.634, "bond_order": 0.74, "charge": -0.91, "hydrogen_bonds_accepted": 1}]}], "barrier": {"at_25_C_kJ_per_mol": {"ωB97M-V": 56.8, "PBE0-D3(BJ)": 53.7, "r²SCAN-D4": 47.2, "LC-ωPBE-D3(BJ)": 59.3, "CCSD(T)": 66.6, "ωB97M-V in C-PCM": 60.5}, "range_over_the_methods_kJ_per_mol": 19.4, "that_range_as_percent_of_ωB97M-V's_barrier": 34, "by_ωB97M-V_it_runs": "from the separate reactants to intermediate 2", "its_parts_by_ωB97M-V_kJ_per_mol": {"energy_in_a_vacuum": 31.5, "the_continuum": -41.7, "zero_point_energy": 15.9, "thermal_enthalpy": -5.2, "minus_T_times_entropy": 56.3}, "the_same_rise_by_the_structures'_B3LYP-D4_kJ_per_mol": 61.5}, "rates": [{"celsius": 25, "barrier_by_ωB97M-V_kJ_per_mol": 56.8, "log10_of_the_rate_per_second_in_pure_water": {"ωB97M-V": 2.8, "PBE0-D3(BJ)": 3.4, "r²SCAN-D4": 4.5, "LC-ωPBE-D3(BJ)": 2.4, "CCSD(T)": 1.1, "ωB97M-V in C-PCM": 2.2}}, {"celsius": 80, "barrier_by_ωB97M-V_kJ_per_mol": 67.3, "log10_of_the_rate_per_second_in_pure_water": {"ωB97M-V": 2.9, "PBE0-D3(BJ)": 3.4, "r²SCAN-D4": 4.3, "LC-ωPBE-D3(BJ)": 2.5, "CCSD(T)": 1.5, "ωB97M-V in C-PCM": 2.4}}, {"celsius": 160, "barrier_by_ωB97M-V_kJ_per_mol": 82.7, "log10_of_the_rate_per_second_in_pure_water": {"ωB97M-V": 3.0, "PBE0-D3(BJ)": 3.4, "r²SCAN-D4": 4.1, "LC-ωPBE-D3(BJ)": 2.7, "CCSD(T)": 1.8, "ωB97M-V in C-PCM": 2.5}}], "net_reaction": {"about": "That bond's reaction with the neutral reagent, between separate molecules in the continuum with no explicit water, each at 1 mol/L but for water, which is pure. Against eight measured equilibria, ωB97M-V's net reactions are 28 kJ/mol (109%) too favourable for the four in which HF replaces a borate's OH, and 6 (47%) off on average for the rest.", "smiles": "O + O[Si](O)(Cl)N[SiH3] >> N[SiH3] + O[Si](O)(O)Cl", "free_energy_at_25_C_kJ_per_mol": {"ωB97M-V": -34.1, "PBE0-D3(BJ)": -31.5, "r²SCAN-D4": -37.3, "LC-ωPBE-D3(BJ)": -29.9, "CCSD(T)": -32.8, "ωB97M-V in C-PCM": -38.2}, "energy_without_thermal_terms_by_ωB97M-V_kJ_per_mol": -19.5}, "other_saddles_or_held_points": {"about": "These are the structures' own B3LYP-D4 energies, with no thermal terms, above the reactants' complex. None is on the paths above.", "list": [{"between": ["the reactants' complex", "an adduct"], "is_a_saddle": true, "energy_kJ_per_mol": 77.5, "changing_bonds_ang": ["Si–O 2.27"]}, {"between": ["the reactants' complex", "intermediate 3"], "is_a_saddle": true, "energy_kJ_per_mol": 78.0, "changing_bonds_ang": ["O–H 1.22", "O–H 1.20", "O–H 1.03", "O–H 1.55"]}, {"between": ["an adduct", "an adduct"], "is_a_saddle": true, "energy_kJ_per_mol": 85.1, "changing_bonds_ang": ["O–H 1.14", "O–H 1.28"]}, {"between": ["intermediate 3", "an adduct"], "is_a_saddle": true, "energy_kJ_per_mol": 86.5, "changing_bonds_ang": ["O–H 1.48", "O–H 1.35", "O–H 1.10", "O–H 1.06", "O–H 1.44", "O–H 1.04"]}, {"between": ["the products' complex", "an adduct"], "is_a_saddle": true, "energy_kJ_per_mol": 87.1, "changing_bonds_ang": ["Si–N 2.37"]}]}, "starts_in_the_search": 11005, "series": ["Si(OH)₂R–NHSiH₃, in which what changes is the group R on the centre", "SiCl(OH)₂–NHSiH₃ with each etchant"], "structures_ang": {"the separate cluster": ["O 1.765 0.213 0.268", "Si 0.550 0.442 -0.798", "O 0.817 -0.125 -2.304", "Cl 0.283 2.509 -0.977", "N -0.790 -0.360 -0.156", "Si -1.158 -0.735 1.505", "H 2.536 0.800 0.277", "H 1.335 0.393 -2.939", "H -1.511 -0.622 -0.831", "H -2.620 -0.955 1.602", "H -0.752 0.394 2.377", "H -0.455 -1.956 1.975"], "the reactants' complex": ["O 0.990 -0.455 1.072", "Si 0.610 1.067 0.666", "O -0.372 1.217 -0.627", "Cl -0.447 1.917 2.273", "N 2.079 1.864 0.388", "Si 3.693 1.358 0.798", "O -2.946 0.687 -0.339", "O -0.301 -0.926 -2.473", "O -0.963 -2.189 1.504", "O -2.278 -1.916 -0.884", "H 0.261 -1.112 1.275", "H -1.363 1.096 -0.514", "H 2.011 2.791 -0.036", "H 3.786 0.964 2.226", "H 4.591 2.508 0.540", "H 4.138 0.201 -0.019", "H -2.891 -0.274 -0.563", "H -3.511 1.079 -1.022", "H -0.193 -0.130 -1.908", "H 0.548 -1.390 -2.417", "H -1.560 -1.893 2.209", "H -1.502 -2.155 0.675", "H -2.813 -2.616 -1.289", "H -1.565 -1.693 -1.536"], "saddle 1": ["O 0.694 1.570 0.316", "Si 0.332 0.470 1.461", "O -1.268 0.020 1.513", "Cl 0.364 1.731 3.231", "N 1.547 -0.630 1.927", "Si 2.251 -2.019 1.157", "O 0.740 0.015 -2.765", "O 0.215 -1.032 -0.327", "O -2.899 0.373 -0.717", "O -0.966 1.916 -1.804", "H 0.082 1.719 -0.449", "H -1.751 0.298 2.306", "H 1.959 -0.419 2.836", "H 1.339 -3.181 1.027", "H 3.343 -2.431 2.084", "H 2.877 -1.735 -0.155", "H 0.380 -0.493 -3.508", "H 0.114 0.764 -2.634", "H 0.416 -0.700 -1.242", "H -0.633 -1.497 -0.385", "H -3.722 0.799 -0.431", "H -2.392 0.210 0.111", "H -1.783 1.446 -1.488", "H -1.239 2.808 -2.065"], "intermediate 1": ["O 2.381 0.268 0.000", "Si 1.059 -0.293 -0.828", "O 0.060 0.849 -1.526", "Cl 2.346 -0.315 -2.862", "N 0.736 -1.966 -1.003", "Si 0.200 -3.121 0.175", "O -1.469 2.558 0.008", "O 0.267 1.992 2.062", "O -2.459 0.022 0.516", "O 0.108 -0.214 0.728", "H 3.172 0.391 -0.544", "H 0.292 1.081 -2.438", "H 1.057 -2.375 -1.878", "H 1.042 -3.125 1.399", "H 0.289 -4.456 -0.468", "H -1.204 -2.897 0.603", "H -2.926 -0.123 1.354", "H -1.788 3.367 -0.419", "H -0.328 2.446 1.419", "H 1.116 2.457 2.003", "H -2.416 0.998 0.402", "H -0.909 -0.229 0.647", "H 0.294 0.601 1.311", "H -0.921 2.086 -0.662"], "saddle 2": ["O 0.468 2.052 -2.542", "Si 0.429 1.387 -1.014", "O -0.945 1.642 -0.082", "Cl 1.217 3.457 -0.205", "N 1.805 0.625 -0.314", "Si 2.167 -1.060 -0.174", "O -0.529 0.947 2.553", "O -1.463 -1.544 2.049", "O -1.777 -1.704 -0.493", "O -0.244 -0.200 -1.600", "H 0.070 1.504 -3.235", "H -1.687 1.052 -0.282", "H 2.471 1.251 0.134", "H 2.309 -1.737 -1.490", "H 1.155 -1.819 0.603", "H 3.466 -1.159 0.540", "H 0.428 0.938 2.708", "H -0.632 1.299 1.637", "H -1.114 -0.644 2.291", "H -2.294 -1.640 2.540", "H -1.677 -1.625 0.528", "H -2.687 -1.442 -0.713", "H 0.107 -0.595 -2.413", "H -1.045 -0.986 -1.025"], "intermediate 2": ["O 0.947 2.075 -2.025", "Si 0.334 1.178 -0.766", "O -1.019 1.788 0.018", "Cl 1.540 2.793 0.696", "N 1.303 -0.052 0.035", "Si 1.934 -1.431 -0.858", "O -1.344 1.176 2.665", "O -0.457 -1.070 1.818", "O -2.014 -1.694 -0.117", "O -0.496 -0.034 -1.689", "H 0.776 1.690 -2.898", "H -1.837 1.372 -0.301", "H 2.004 0.359 0.655", "H 2.334 -1.081 -2.242", "H 0.948 -2.534 -0.903", "H 3.134 -1.894 -0.116", "H -0.742 1.619 3.284", "H -1.190 1.605 1.787", "H -0.840 -0.227 2.271", "H 0.286 -0.710 1.202", "H -1.935 -2.618 -0.400", "H -1.160 -1.405 1.143", "H -0.991 0.259 -2.467", "H -1.513 -1.164 -0.792"], "saddle 3": ["O 1.140 2.058 -1.918", "Si 0.407 1.192 -0.706", "O -1.048 1.721 -0.063", "Cl 1.392 2.796 0.806", "N 1.324 -0.051 0.209", "Si 2.146 -1.342 -0.707", "O -1.432 1.125 2.631", "O -0.364 -1.134 1.758", "O -1.800 -1.908 -0.316", "O -0.270 -0.069 -1.690", "H 1.062 1.649 -2.794", "H -1.804 1.249 -0.448", "H 1.974 0.398 0.862", "H 2.640 -0.846 -2.010", "H 1.230 -2.485 -0.896", "H 3.296 -1.762 0.129", "H -1.351 1.515 1.730", "H -2.384 1.107 2.817", "H -0.826 -0.361 2.208", "H 0.443 -0.636 1.056", "H -1.326 -1.269 -0.906", "H -1.026 -1.509 1.098", "H -0.695 0.190 -2.520", "H -2.729 -1.629 -0.330"], "intermediate 3": ["O -0.352 -1.210 0.967", "Si -1.041 0.295 1.052", "O -2.035 0.799 -0.178", "Cl -2.955 -0.691 2.140", "N 0.462 1.087 0.210", "Si 2.010 1.199 1.154", "O -0.802 1.248 2.378", "O 1.121 -0.157 -2.298", "O 1.521 -2.407 -0.706", "O -1.603 -0.039 -2.838", "H -0.877 -1.921 1.364", "H 2.389 -2.378 -0.275", "H 0.662 0.615 -0.706", "H 2.104 0.020 2.031", "H 3.104 1.211 0.161", "H 1.970 2.461 1.916", "H 0.901 -2.013 -0.053", "H -1.424 1.117 3.109", "H 0.185 2.039 -0.063", "H 1.314 -1.020 -1.866", "H -2.976 0.607 -0.040", "H 0.185 -0.217 -2.597", "H -2.053 -0.892 -2.941", "H -1.810 0.245 -1.921"], "saddle 4": ["O 0.666 -1.755 -1.966", "Si -0.347 -0.575 -1.427", "O -0.213 0.881 -2.133", "Cl -2.167 -1.266 -2.380", "N 1.836 0.070 -0.352", "Si 2.186 -0.839 1.106", "O -0.801 -0.591 0.144", "O 0.429 2.974 -0.574", "O -2.912 -1.970 1.012", "O -0.755 1.773 1.572", "H 0.250 -2.454 -2.494", "H 0.056 1.672 -1.590", "H 2.483 -0.105 -1.124", "H 1.807 -2.255 0.903", "H 3.630 -0.797 1.462", "H 1.414 -0.244 2.218", "H -1.616 -1.098 0.417", "H -0.769 0.892 1.130", "H -0.030 3.789 -0.830", "H 1.816 1.083 -0.205", "H -3.747 -1.731 0.580", "H -3.064 -1.795 1.954", "H -0.009 2.673 0.263", "H -0.142 1.667 2.315"], "the products' complex": ["O 0.094 0.583 1.957", "Si 0.516 1.090 0.484", "O 1.582 2.290 0.657", "Cl -1.195 1.809 -0.493", "N -1.393 -1.670 1.993", "Si -3.112 -1.349 2.018", "O 1.134 -0.078 -0.477", "O 2.623 0.731 -2.687", "O 2.765 3.209 -1.534", "O -0.374 -2.251 -0.866", "H -0.481 -0.255 2.022", "H 2.013 2.688 -0.154", "H -1.054 -2.092 1.121", "H -3.423 -0.523 0.829", "H -3.955 -2.573 1.984", "H -3.419 -0.600 3.260", "H 2.743 2.379 -2.075", "H 0.589 -0.892 -0.662", "H 2.072 0.361 -1.961", "H 2.065 0.680 -3.478", "H -1.043 -2.229 2.775", "H 2.217 3.845 -2.019", "H 0.109 -3.037 -1.168", "H -1.073 -2.118 -1.527"]}, "run_times": ["search by a learned potential (OrbMol-v2) plus a model of solvation (24 atoms): 649 s on 32 vCPUs (AMD EPYC).", "convergence of saddles, with the descents to their ends, by B3LYP-D4 in C-PCM water, in PySCF, 9 runs (24 atoms): 499 to 1,265 s each on 8 vCPUs (AMD EPYC, Intel Xeon).", "relaxation of the lowest candidates by B3LYP-D4 in C-PCM water, in PySCF, 5 runs (24 atoms): 299 to 373 s each on 8 vCPUs (AMD EPYC, Intel Xeon).", "vibrations by B3LYP-D4 in C-PCM water, in PySCF, 9 runs (24 atoms): 565 to 727 s each on 16 vCPUs (AMD EPYC, Intel Xeon).", "search by a learned potential (OrbMol-v2) plus a model of solvation, 2 runs (12 atoms): 106 to 287 s each on 16 vCPUs (AMD EPYC).", "relaxation of the lowest candidates by B3LYP-D4 in C-PCM water, in PySCF, 5 runs (3 to 12 atoms): 17 to 201 s each on 4 vCPUs (AMD EPYC).", "vibrations by B3LYP-D4 in C-PCM water, in PySCF, 5 runs (3 to 12 atoms): 7 to 288 s each on 4 vCPUs (AMD EPYC, Intel Xeon).", "search by a learned potential (OrbMol-v2) plus a model of solvation, 3 runs (3 to 8 atoms): 10 to 157 s each on 4 vCPUs (AMD EPYC, Intel Xeon).", "def2-TZVPD single points in PySCF, in four functionals in SMD water, and in ωB97M-V also in C-PCM and a vacuum, 14 runs (3 to 24 atoms): 18 to 797 s each on 4 vCPUs (AMD EPYC, Intel Xeon)."]}